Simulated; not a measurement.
{"formula": "Sr2NiMoO6", "space_group": "I4/m", "property": "phonon spectrum", "method": {"name": "harmonic phonons by finite displacements in r²SCAN+U", "program": "The DFT code for the forces and phonopy 4.13 for the interpolation, with our own scripts for the force constants and sums", "known_error": "In our tests of r²SCAN on magnetic insulators, mostly with a U, the highest optical frequency at Γ, without any longitudinal shift, was typically 1% from the measured one and at worst 35% (17 crystals), and the entropy, which lacks the spins' part, up to 22% too low (4)."}, "notes": ["The force constants are from frozen waves at 8 distinct wavevectors, on a superlattice that is at least 11 Å across. One further wave was calculated apart, and the interpolation doesn't use it.", "Its magnetic state has less symmetry than its space group, as has any distortion that comes with it, which can split modes, and where it makes two kinds of one named point, the softer is listed.", "The LO–TO splitting is from Born charges and ε∞ found by perturbation theory with PBEsol+U, on the crystal as relaxed in PBEsol+U, with a U of 4.38 eV on Mo and 6.2 eV on Ni, so the longitudinal modes and the highest frequency are less sure than the rest.", "The sums over the modes are given whether or not the crystal survives to each temperature, and leave out anharmonicity, thermal expansion and the spins' part.", "An instability between the calculated wavevectors could be missed, as could a weak one to a uniform strain.", "The Debye temperature is that of a Debye spectrum with the same mean frequency, and can lie far from the usual one, which rests on the sound waves.", "Wavevectors q are in the reciprocal axes of the conventional cell.", "The remaining notes are on the crystal's structure and ground state.", "In our tests on oxides of divalent Mn or Ni, the gap in r²SCAN with a U was mostly too narrow, by up to 1.8 eV.", "r²SCAN+U can choose the wrong magnetic order, or give one to a crystal that really has none."], "caution": "Some of these results are doubtful; see the notes after them.", "structure": {"cell": {"a": 5.541, "c": 7.947}, "sites": [["Sr", "4d", 0, 0.5, 0.25], ["Ni", "2a", 0, 0, 0], ["Mo", "2b", 0, 0, 0.5], ["O", "4e", 0, 0, 0.2589], ["O", "8h", 0.2229, 0.2948, 0]], "relaxed_in": "r²SCAN+U (U = 2.4 eV on Ni and 2.7 eV on Mo)", "starting_structure": "a measured one from the Crystallography Open Database"}, "values": {"has_imaginary_modes": false, "highest_frequency_cm-1": 819, "optical_frequencies_at_gamma_cm-1": [35, 35, 137, 137, 139, 139, 145, 160, 166, 250, 251, 259, 267, 268, 282, 343, 344, 345, 443, 443, 443, 579, 583, 606, 607, 607, 819], "frequencies_at_zone_boundary_cm-1": {"q = (1/2, 1/2, 0)": [29, 87, 96, 97, 105, 136, 139, 152, 162, 173, 223, 242, 243, 245, 249, 286, 289, 297, 391, 391, 401, 402, 454, 470, 583, 600, 604, 624, 732, 797], "q = (1/2, 0, 1/2)": [75, 89, 97, 99, 117, 119, 158, 168, 170, 178, 200, 211, 222, 238, 250, 259, 279, 304, 363, 379, 419, 421, 455, 465, 555, 561, 619, 622, 779, 804], "q = (0, 0, 1)": [86, 87, 98, 98, 101, 114, 145, 145, 174, 205, 228, 228, 231, 239, 239, 279, 282, 302, 392, 392, 396, 397, 462, 468, 590, 601, 601, 617, 732, 795]}, "dispersion_cm-1": {"(ζ, 0, 0)": {"ζ = 0": [0, 0, 0, 35, 35, 137, 139, 139, 145, 160, 162, 166, 251, 258, 260, 268, 282, 284, 343, 345, 440, 443, 443, 443, 579, 583, 607, 607, 751, 819], "ζ = 1/2*": [78, 81, 98, 112, 113, 125, 151, 165, 169, 174, 179, 204, 231, 244, 262, 267, 292, 305, 363, 364, 415, 424, 457, 464, 560, 580, 606, 622, 769, 807], "ζ = 1": [86, 87, 98, 98, 101, 114, 145, 145, 174, 205, 228, 228, 231, 239, 239, 279, 282, 302, 392, 392, 396, 397, 462, 468, 590, 601, 601, 617, 732, 795]}, "(ζ, ζ, 0)": {"ζ = 0": [0, 0, 0, 35, 35, 137, 139, 139, 145, 160, 162, 166, 250, 259, 261, 268, 282, 284, 344, 345, 439, 443, 443, 443, 579, 583, 607, 607, 750, 819], "ζ = 1/4": [21, 70, 79, 112, 117, 124, 129, 139, 160, 162, 171, 215, 237, 257, 258, 271, 281, 286, 361, 362, 429, 430, 448, 457, 582, 595, 603, 609, 750, 811], "ζ = 1/2": [29, 87, 96, 97, 105, 136, 139, 152, 162, 173, 223, 242, 243, 245, 249, 286, 289, 297, 391, 391, 401, 402, 454, 470, 583, 600, 604, 624, 732, 797]}, "(0, 0, ζ)": {"ζ = 0": [0, 0, 0, 35, 35, 137, 137, 139, 139, 145, 166, 176, 250, 251, 267, 268, 280, 282, 343, 345, 443, 443, 443, 453, 579, 583, 607, 607, 747, 819], "ζ = 1/2*": [67, 67, 108, 110, 110, 124, 138, 138, 158, 158, 165, 204, 231, 251, 252, 273, 275, 292, 357, 358, 431, 431, 456, 457, 586, 593, 604, 604, 742, 811], "ζ = 1": [86, 87, 98, 98, 101, 114, 145, 145, 174, 205, 228, 228, 231, 239, 239, 279, 282, 302, 392, 392, 396, 397, 462, 468, 590, 601, 601, 617, 732, 795]}}, "density_of_states": {"bin_width_cm-1": 50, "percent_of_modes": [1, 10, 12, 13, 10, 12, 3, 7, 7, 6, 0, 6, 7, 0, 1, 4, 2]}, "mean_frequency_cm-1": 322, "mean_frequency_by_element_cm-1": {"Sr": 125, "Ni": 228, "Mo": 276, "O": 411}, "debye_temperature_of_the_mean_frequency_K": 617, "widest_gap_cm-1": 103, "branch_groups": [{"branches": 18, "range_cm-1": [0, 320], "kinetic_energy_percent": {"O": 41, "Sr": 33, "Ni": 16, "Mo": 10}}, {"branches": 6, "range_cm-1": [343, 470], "kinetic_energy_percent": {"O": 83, "Mo": 15}}, {"branches": 4, "range_cm-1": [554, 629], "kinetic_energy_percent": {"O": 95}}, {"branches": 1, "range_cm-1": [732, 780], "kinetic_energy_percent": {"O": 91}}, {"branches": 1, "range_cm-1": [794, 819], "kinetic_energy_percent": {"O": 99}}], "zero_point_energy_meV_per_atom": 59.9, "vibrational_free_energy_meV_per_atom": {"50 K": 60, "100 K": 58, "200 K": 47, "298 K": 27, "600 K": -69, "1000 K": -252}, "vibrational_entropy_J_per_K_mol_atoms": {"50 K": 1.7, "100 K": 6.1, "200 K": 15.1, "298 K": 22.4, "600 K": 37.7, "1000 K": 49.9}, "isochoric_heat_capacity_J_per_K_mol_atoms": {"50 K": 3.8, "100 K": 9.5, "200 K": 16.4, "298 K": 19.9, "600 K": 23.4, "1000 K": 24.3}, "isochoric_specific_heat_at_298_K_J_per_g_K": 0.467, "mean_on_site_force_constant_N_per_m": {"Sr": 98, "Ni": 196, "Mo": 580, "O": 197}, "rms_displacement_along_one_axis_at_298_K_Å": null, "rms_displacement_along_one_axis_at_0_K_Å": null, "rms_displacement_by_axis_at_298_K_Å": null}, "measured": ["The measured heat capacity is 20.23 J/(K·mol of atoms), at 298.15 K, by relaxation and adiabatic calorimetry (Sereda et al., Physical Chemistry Chemical Physics, 2018).", "The measured standard entropy is 23.13 J/(K·mol of atoms), at 298.15 K, by relaxation and adiabatic calorimetry (Sereda et al., Physical Chemistry Chemical Physics, 2018).", "A measured heat capacity is at constant pressure, and so tends to lie above one at constant volume. It also includes any share of the spins and of the conduction electrons.", "A measured entropy includes any share of the spins and of the conduction electrons, and what expansion adds, which a value at a fixed volume leaves out.", "Measured: heat capacity 202.3 J/(mol K) (298.15 K, adiabatic calorimetry).", "Measured: standard entropy 231.3 J/(mol K) (298.15 K, relaxation and adiabatic calorimetry).", "Measured: standard entropy 231.3 J/(mol K), or 23.13 J/(K·mol of atoms) (298.15 K, relaxation and adiabatic calorimetry)."], "ground_state": {"method": "r²SCAN+U", "program": "dft", "energy_above_hull_meV_per_atom": 0, "magnetic_order": "antiferromagnetic"}, "notes_on_the_results": {"notes": ["No mode is imaginary at the wavevectors that were calculated. Between them the interpolation dips to 24i cm⁻¹ in a few modes, which is probably its own error. Calculated directly at q = (1/4, 1/4, 0), where it gave 23i, the lowest mode is 21 cm⁻¹. At its other dips, calculated directly, the lowest mode is 21 cm⁻¹ at q = (1/4, 1/4, 0).", "The optical frequencies at Γ are without the shift of the longitudinal modes, which takes none above the highest.", "The zone's boundary is listed only where a wave doubles the cell. The softest mode there has 74% of its kinetic energy on O and 26% on Sr. O moves furthest.", "The displacements are unsettled and may be far off, and the sums at 50 to 200 K are less sure than the rest, since they rest on the longest waves, which the interpolation makes too soft.", "The forces are those of its calculated antiferromagnetic order at 0 K.", "The dispersion's lines are in the reciprocal axes of the conventional cell, and run from Γ up to the wave that doubles the primitive cell. A point with * is interpolated, which is least sure for the lowest branches, and can make a real mode imaginary. At ζ = 0 the longitudinal modes have their shift for that direction. The moments make some equivalent directions unlike. Each line is only one of those, and its indices don't say which. Here the interpolation may well make the lowest modes too soft."]}, "run_times": {"this_property": ["r²SCAN+U single point, 185 runs (spin-polarised): from 22 s (20 atoms, 64 k-points) to 4.3 min (80 atoms, 16 k-points) on 16 vCPUs (AMD EPYC), summing to 3.7 h.", "PBEsol+U single point, 2 runs (20 atoms, spin-polarised): 18 s (32 k-points) and 47 s (168 k-points) on 4 vCPUs.", "PBEsol+U relaxation (20 atoms, 32 k-points, spin-polarised, 5 steps): 40 s on 4 vCPUs (Intel Xeon 6975P-C).", "PBEsol+U single point with band energies (20 atoms, 168 k-points, bands at 133 k-points, spin-polarised): 37 s on 16 vCPUs (AMD EPYC).", "PBEsol+U single point with band energies (20 atoms, 168 k-points, bands at 21 k-points, spin-polarised): 62 s on 4 vCPUs (Intel Xeon 6975P-C).", "PBEsol+U DFPT permittivity and Born charges with their ground state (20 atoms, 75 k-points, 144-point k-mesh for the field's response in a reduced basis, spin-polarised): 2.2 min on one H100 GPU.", "phonopy, phonon spectrum and thermal properties from given force constants (10 atoms): 5 s on 4 vCPUs (Intel Xeon).", "phonopy, phonon density of states from given force constants (10 atoms): 3 s on 4 vCPUs (Intel Xeon).", "phonopy, phonon dispersion from given force constants (10 atoms): 1 s on 4 vCPUs (Intel Xeon).", "Together these used 59 vCPU-hours and 2.2 min of an H100."]}}